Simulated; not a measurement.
{"subject": "Diffusion of one Pb adatom on Pd(111)", "series": ["Adatoms on Pd(111), in which the adatom changes", "Pb adatoms on metals' close-packed faces, in which the substrate's metal changes"], "substrate": "The cell has Pd₆₄ and one adatom, in 10.96 × 10.96 Å at 60°, and is 22.1 Å high. It was cut from the fcc crystal (a = 3.875 Å in PBEsol), with close-packed rows along x, and its lowest 32 atoms are held. The clean slab was relaxed in each semilocal method, also from one random shake, which found nothing lower by over 0.02 eV. No other reconstruction was tried, whatever the real face does.", "method": {"PBEsol": "Plane-wave PAW in the DFT code, with a cutoff of 420 eV (the middle of a smooth one), 3 × 3 k-points centred on Γ, Gaussian smearing of 0.15 eV extrapolated to zero, and a dipole correction. Sites and saddles were run without spin, unless a test of each found a lower magnetic state. Each site and saddle is converged to 0.03 eV/Å on DFT's own forces, and each saddle's DFT curvature along its path is negative or nearly zero, unless a doubt says otherwise. Forces had an SCF tolerance of 1e-6 eV an atom, which is looser than the default. Each energy had the default, and the program's search for lower electronic states. In a magnetic slab that search keeps the order of the slab's moments.", "r²SCAN+rVV10": "Converged in the same way at its own lattice constant (+0.4%), with a cutoff of 450 eV. Its points began at PBEsol's, and it had no search of its own for other sites or paths.", "RPBE": "Converged in the same way at its own lattice constant (+2.7%), with a cutoff of 420 eV. Its points began at PBEsol's, and it had no search of its own for other sites or paths.", "search": "The learned potential PET-MAD-S v1.6.0, corrected to this case's 9 PBEsol points, proposed the structures. From 6 unlike places it found 2 sites and traced 1 path between sites, and 4 exchanges with one surface atom, of which DFT followed the lowest if it came within about 0.6 eV of the hops. Every energy here is DFT's, but which sites a saddle joins, and the stability of each point in other directions, rest on that corrected potential. An exchange that DFT didn't follow can still end far below the adatom's lowest site.", "left_out": "The energies have no zero-point or thermal part, and no spin–orbit coupling. The cell is neutral, and the surface has no defects but those named."}, "known_errors": ["Against 87 measured barriers on flat faces, mostly of metals, r²SCAN+rVV10's median error is 26% (0.08 eV), more often too high than too low, which misses our mark of 20%. Between cases that share an adatom or a substrate and differ by over 0.1 eV, it has the right order in 169 of 186 pairs, with a mean error of 47% of the mean difference. The measurements have errors too, and those of different laboratories sometimes differ severalfold. On the 67 that all three have, the median errors are 25% in r²SCAN+rVV10, 26% in PBEsol and 19% in RPBE.", "Against 26 measured adsorption energies of metal atoms, nearly all on metals, r²SCAN+rVV10's median error is 26% (0.53 eV; always guessing the measured median gives 15%), and it binds too strongly in 21. That misses our mark of 10%.", "A harder search from other starts, begun on another potential, was made for 24 random cases of this sort. It changed none of 31 barriers by over 0.03 eV, and 2 more had a value in only one of the searches. Rearranged structures are only met by chance, and it met one over 0.1 eV below the usual search's lowest in 1 of those cases. In one its lowest site was 1.6 eV (20%) higher.", "In 15 random cases on flat metals, two more layers with a finer k-mesh and more vacuum changed barriers by a mean of 0.01 eV (2% of their mean size) and at most 0.03 eV, and adsorption energies by a mean of 0.04 eV (1% or less of their mean size) and at most 0.14 eV. In 1 case the larger cell gave no barrier. In one more the two cells' lowest sites were unlike structures, 2.8 eV apart.", "In 11 random cases on flat metals, a wider cell changed barriers by a mean of 0.01 eV (3% of their mean size) and at most 0.07 eV, and adsorption energies by a mean of 0.04 eV (1% of their mean size) and at most 0.11 eV. In one more the two cells' lowest sites were unlike structures, 1.1 eV apart."], "meanings": "An adsorption energy is from the clean slab and the free atom, and is negative where the atom binds. A barrier for hopping is the highest saddle on the lowest route that was found from the adatom's lowest site to a copy of it, less that site's energy. A structure counts as rearranged, and not as a site, if an atom of the slab has left its place, or if the adatom lies over 2 Å below where it would touch the slab from above (by covalent radii).", "doubts": ["Some of these results are doubtful; see the notes after them."], "energies_eV": {"barrier for hopping, in the easiest direction": {"PBEsol": 0.111, "r²SCAN+rVV10": 0.112, "RPBE": 0.098}, "adsorption energy": {"PBEsol": -4.962, "r²SCAN+rVV10": -4.758, "RPBE": -3.944}}, "agreement_between_methods": ["The barrier for hopping spans 0.014 eV among these 3 methods, or 13% of their mean size.", "The adsorption energy spans 1.018 eV among these 3 methods, or 22% of their mean size.", "They agree on the sign of each energy that more than one of them gives."], "rates_per_second": {"about": "At 25, 100, 250 and 400 °C, for crossing one copy of that saddle from the site that its barrier counts from, by transition-state theory with no tunnelling or recrossing. Every method takes PBEsol's prefactors, which treat the adatom alone, on a held slab, as a quantum harmonic oscillator. The prefactors haven't been checked against measurements, and an error of 0.1 eV in a barrier changes a rate 49-fold at 25 °C and 5.6-fold at 400 °C.", "hopping, in the easiest direction": {"prefactor": "1.2e12, 1.2e12, 1.2e12, 1.2e12 (from vibrations of 1.5, 1.6 and 3.6 THz at the site, and 2.0 and 3.6 THz across the saddle)", "note": "The barrier is under 3 kT from 250 °C in PBEsol, r²SCAN+rVV10 and RPBE. The motion is then no longer by separate hops, and the rate is only a scale.", "PBEsol": "1.6e10, 3.7e10, 1.0e11, 1.7e11", "r²SCAN+rVV10": "1.5e10, 3.6e10, 9.8e10, 1.7e11", "RPBE": "2.6e10, 5.6e10, 1.3e11, 2.2e11", "fastest_over_slowest": "1.7, 1.5, 1.4, 1.3"}}, "routes_in_PBEsol": {"barrier for hopping, in the easiest direction": "Routes of this height span the whole plane. On the corrected potential one of them has 2 moves, of 1.6 and 1.6 Å, and advances by (-1.4, -2.4) Å."}, "sites_and_saddles_in_PBEsol": {"lowest site": {"place": "an hcp hollow (above an atom of the second layer)", "nearest_neighbours_A": "2 Pd at 2.66, 1 Pd at 2.67", "height_over_the_clean_slab's_outermost_atom_A": 2.13, "most_displaced_atom_of_the_slab": "Pd, by 0.05 Å", "adatom's_Bader_charge_e": 0.62, "adatom's_Hirshfeld_moment_muB": 0.0, "change_in_the_work_function_eV": -0.6, "atoms_around_the_adatom_A": "Pb 0.00 0.00 0.00; Pd 1.41 0.81 -2.11; Pd -1.41 0.81 -2.11; Pd 0.00 -1.63 -2.11; Pd 0.00 3.17 -2.11; Pd 2.75 -1.59 -2.11; Pd -2.75 -1.59 -2.11"}, "saddle of the hop": {"energy_over_the_lowest_site_eV": 0.111, "place": "a bridge", "nearest_neighbours_A": "2 Pd at 2.61, 1 Pd at 3.07, 1 Pd at 3.13", "height_over_the_clean_slab's_outermost_atom_A": 2.13, "most_displaced_atom_of_the_slab": "Pd, by 0.10 Å", "adatom's_Bader_charge_e": 0.62, "adatom's_Hirshfeld_moment_muB": 0.0, "change_in_the_work_function_eV": -0.6, "adatom's_rough_share_of_the_motion_along_the_path": 0.95, "atoms_around_the_adatom_A": "Pb 0.00 0.00 0.00; Pd -1.45 -0.03 -2.17; Pd 1.45 -0.03 -2.17; Pd 0.00 2.30 -2.03; Pd 0.00 -2.38 -2.03; Pd 2.76 2.35 -2.11; Pd -2.76 2.35 -2.11; Pd 2.75 -2.42 -2.12; Pd -2.75 -2.42 -2.12"}, "other site 1": {"energy_over_the_lowest_site_eV": 0.025, "place": "an fcc hollow (above no atom of the second layer)", "nearest_neighbours_A": "3 Pd at 2.67", "height_over_the_clean_slab's_outermost_atom_A": 2.14, "most_displaced_atom_of_the_slab": "Pd, by 0.04 Å", "adatom's_Bader_charge_e": 0.62, "adatom's_Hirshfeld_moment_muB": 0.0, "change_in_the_work_function_eV": -0.6, "atoms_around_the_adatom_A": "Pb 0.00 0.00 0.00; Pd 0.00 1.62 -2.12; Pd 1.40 -0.81 -2.12; Pd -1.40 -0.81 -2.12; Pd 0.00 -3.18 -2.12; Pd 2.75 1.59 -2.12; Pd -2.75 1.59 -2.12"}}, "clean_surface": {"work_function_eV": {"PBEsol": 5.4, "r²SCAN+rVV10": 5.29, "RPBE": 5.04}, "top_layer's_d_band_centre_from_the_Fermi_level_eV": {"PBEsol": {"Pd": -1.79}}, "largest_Hirshfeld_moment_of_an_atom_muB": {"PBEsol": 0.0, "r²SCAN+rVV10": 0.5, "RPBE": 0.41}}, "free_atom": {"moment_muB": {"PBEsol": 2.0, "r²SCAN+rVV10": 2.0, "RPBE": 2.0}, "has_fractional_occupations_in": ["PBEsol"]}, "notes_on_the_results": {"doubts": ["The clean slab is magnetic in r²SCAN+rVV10 (up to 0.50 μB on an atom) and RPBE (up to 0.41 μB on an atom), but not in PBEsol. That magnetism may be an error of the functional, which its values then carry."]}, "run_times": ["r²SCAN+rVV10 relaxation of a bulk metal in the DFT code (1 atoms): 9 s on 8 vCPUs (AMD EPYC).", "r²SCAN+rVV10 relaxation of a clean slab (64 atoms): 696 s on 16 vCPUs (AMD EPYC).", "PBEsol relaxation of a bulk metal in the DFT code (1 atoms): 7 s on 8 vCPUs (AMD EPYC).", "PBEsol relaxation of a clean slab, 2 runs (64 atoms): 76 to 222 s each on 16 vCPUs (AMD EPYC).", "search for sites and paths on the learned potential PET-MAD-S v1.6.0 (65 atoms): 173 s on 8 vCPUs (Intel Xeon).", "PBEsol single points that steer the search in the DFT code, 2 runs (65 atoms): 9 to 14 s each on one H100.", "search for sites and paths on the learned potential PET-MAD-S v1.6.0, corrected to the DFT points so far, 2 runs (65 atoms): 128 to 566 s each on 8 vCPUs (AMD EPYC, Intel Xeon).", "PBEsol points that settle a minimum, and its search for lower states, in the DFT code, 2 runs (65 atoms): 33 to 41 s each on one H100.", "PBEsol points that settle a saddle, and its search for lower states, in the DFT code (65 atoms): 37 s on one H100.", "PBEsol single point of a clean slab, with the search for lower states, in the DFT code (64 atoms): 229 s on 16 vCPUs (AMD EPYC).", "PBEsol states of a free atom in the DFT code (1 atoms): 67 s on 8 vCPUs (AMD EPYC).", "PBEsol single points for the adatom's vibrations in the DFT code, 2 runs (65 atoms): 18 to 21 s each on one H100.", "r²SCAN+rVV10 single point of a clean slab, with the search for lower states, in the DFT code (64 atoms): 250 s on 16 vCPUs (AMD EPYC).", "r²SCAN+rVV10 states of a free atom in the DFT code (1 atoms): 122 s on 8 vCPUs (AMD EPYC).", "r²SCAN+rVV10 points that settle a minimum, and its search for lower states, in the DFT code, 2 runs (65 atoms): 38 to 48 s each on one H100.", "r²SCAN+rVV10 points that settle a saddle, and its search for lower states, in the DFT code (65 atoms): 36 s on one H100.", "RPBE relaxation of a bulk metal in the DFT code (1 atoms): 12 s on 8 vCPUs (AMD EPYC).", "RPBE relaxation of a clean slab, 2 runs (64 atoms): 30 to 203 s each on 16 vCPUs (AMD EPYC).", "RPBE single point of a clean slab, with the search for lower states, in the DFT code (64 atoms): 193 s on 16 vCPUs (AMD EPYC).", "RPBE states of a free atom in the DFT code (1 atoms): 34 s on 8 vCPUs (AMD EPYC).", "RPBE points that settle a minimum, and its search for lower states, in the DFT code, 2 runs (65 atoms): 35 to 38 s each on one H100.", "RPBE points that settle a saddle, and its search for lower states, in the DFT code (65 atoms): 33 s on one H100."]}